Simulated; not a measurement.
{"formula": "Ba2Pt2Cu", "space_group": "Immm", "property": "Bader charges", "method": {"name": "r²SCAN, with Bader's analysis of the density", "program": "our DFT code", "known_error": "In our tests on over 100 crystals, our DFT code's and VASP's mean charges of an element differed by 0.01 e in the median, and by about 0.3 e at most, in perchlorates, where our DFT code's match a calculation with all the electrons."}, "notes": ["A Bader charge is not an oxidation state: in a salt it's usually smaller, and in an alloy it also counts how the atoms share the space.", "Our own script averages the atoms' charges, and gives any maximum of the density on a bond between two like atoms of a non-metal or metalloid to those atoms.", "Electrons between the atoms, as in an electride, count as an atom's unless the density has a maximum there.", "The values leave out spin–orbit coupling."], "structure": {"cell": {"a": 4.566, "b": 5.684, "c": 9.673}, "sites": [["Ba", "4i", 0, 0, 0.3112], ["Pt", "4g", 0, 0.239, 0], ["Cu", "2b", 0, 0.5, 0.5]], "relaxed_in": "r²SCAN", "starting_structure": "a calculated one from the Alexandria database"}, "values": {"mean_charges_e": {"Ba": 1.2, "Pt": -1.12, "Cu": -0.16}, "mean_basin_volumes_Å3": {"Ba": 26.1, "Pt": 27.1, "Cu": 19.2}}, "ground_state": {"method": "r²SCAN", "program": "our DFT code", "energy_above_hull_meV_per_atom": 68, "magnetic_order": "none"}, "run_times": {"this_property": ["Our DFT code, r²SCAN single point with Bader charges (5 atoms, 784 k-points): 22 s on 4 vCPUs (Intel Xeon)."]}}